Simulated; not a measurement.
{"formula": "LaCo2In", "space_group": "Pmma", "property": "plasma frequency and Fermi velocity", "method": {"name": "r²SCAN", "program": "The DFT code and BoltzTraP2 26.3.1", "known_error": "In our tests on 28 metals, its plasma frequencies missed the measured ones by 13% in the median and were mostly too high, most of all in the magnets Fe and FeSn, at 1.7 and 2.6 times the measured."}, "notes": ["BoltzTraP2 interpolated the bands from 756 irreducible k-points. The sums over the Fermi surface are at 300 K, without spin–orbit coupling. The plasma frequency is Drude's, unscreened. All electrons are taken to have one mean free path λ, which isn't calculated. Correlations that make electrons heavier are left out.", "These are the figures of the magnetic order that is given, and can change much with that order.", "The remaining notes are on the crystal's structure and ground state.", "r²SCAN puts the magnetic metals Cr, Fe and Co too low in energy beside many of their compounds, so one that has been made can seem unstable, most of all where that element is among its competing phases.", "r²SCAN can give a metal moments that are too large, or that the real one lacks, and can choose the wrong order."], "caution": "The crystal's structure or ground state is in some doubt; see the notes after the results.", "values": {"plasma_frequency_eV": 2.4, "rms_fermi_velocity_1e5_m_per_s": 2.45, "resistivity_times_mean_free_path_1e-16_ohm_m2": 23.3, "lowest_plasma_frequency_eV": 1.8, "highest_plasma_frequency_eV": 2.67, "resistivity_times_mean_free_path_along_best_axis_1e-16_ohm_m2": 18.3, "resistivity_times_mean_free_path_along_worst_axis_1e-16_ohm_m2": 37.7}, "structure": {"cell": {"a": 5.301, "b": 3.989, "c": 7.625}, "sites": [["La", "2e", 0.25, 0, 0.2997], ["Co", "2b", 0, 0.5, 0], ["Co", "2e", 0.25, 0, 0.937], ["In", "2f", 0.25, 0.5, 0.6795]], "relaxed_in": "r²SCAN", "starting_structure": "a calculated one from the Alexandria database"}, "ground_state": {"method": "r²SCAN", "program": "dft", "energy_above_hull_meV_per_atom": 109, "magnetic_order": "antiferromagnetic", "kind_of_order_is_decided_in_this_method": false}, "notes_on_the_results": {"notes": ["The plasma frequency is 2.67 eV along a, 2.61 along b and 1.80 along c, with a root mean square of 2.40. On their own k-mesh, these sums have 0.74 states per eV and atom at the Fermi level.", "The resistivity times λ is 18.3 × 10⁻¹⁶ Ω m² along a, 20.9 along b and 37.7 along c, with a harmonic mean of 23.3.", "The remaining notes are on the crystal's structure and ground state.", "The magnetic order is undecided, since the lowest states are too close to rank with confidence."]}, "run_times": {"this_property": ["r²SCAN single point with band energies, 8 runs (16 atoms, 288 k-points, spin-polarised): from 47 s (bands at 378 k-points) to 3.1 min (bands at 320 k-points) on 16 vCPUs, summing to 12 min.", "BoltzTraP2, band interpolation and Boltzmann transport, 4 runs (16 atoms, 28 bands): from 4 s (60 irreducible k-points) to 9 s (756 irreducible k-points) on 4 vCPUs (Intel Xeon), summing to 22 s.", "Together these used 3.2 vCPU-hours."]}}